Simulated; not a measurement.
{"formula": "Ca3AlP3", "space_group": "Cmce", "property": "band gap under pressure", "method": {"name": "r²SCAN, from cells of slightly less and more volume with the shape and atoms relaxed, at 0 K", "program": "dft", "known_error": "In our tests of r²SCAN on nine mostly stiff crystals without moments, the gap's dE/d ln V was on average 1.0 eV from the measured one and its dE/dP 7 meV per GPa, though a soft crystal's error per GPa can be many times that."}, "notes": ["The remaining notes are on the crystal's structure and ground state.", "The gap in r²SCAN is typically 20 to 30% too narrow, by our tests."], "caution": "The crystal's structure or ground state is in some doubt; see the notes after the results.", "values": {"gap_slope_with_pressure_meV_per_GPa": -24.4, "gap_slope_with_log_volume_eV": 1.43, "least_direct_gap_slope_with_log_volume_eV": 1.43, "hydrostatic_bulk_modulus_GPa": 58.4}, "structure": {"cell": {"a": 17.89, "b": 6.213, "c": 11.785}, "sites": [["Ca", "8f", 0, 0.1696, 0.1515], ["Ca", "16g", 0.1785, 0.1831, 0.8678], ["Al", "8d", 0.4142, 0, 0], ["P", "8f", 0, 0.2159, 0.3953], ["P", "16g", 0.1596, 0.2135, 0.6213]], "relaxed_in": "r²SCAN", "starting_structure": "a guess, made by putting other elements into another crystal's structure, and relaxing or resizing it with learned potentials"}, "ground_state": {"method": "r²SCAN", "program": "dft", "energy_above_hull_meV_per_atom": 23, "band_gap_eV": 1.48, "magnetic_order": "none"}, "notes_on_the_results": {"notes": ["With 2% less and more volume (steps of 0.02 in ln V), and the shape and atoms relaxed, the pressure changes by +1.22 and −1.12 GPa, which is a bulk modulus of 58.4 GPa. Each 1% of volume changes a by 0.33%, b by 0.43% and c by 0.25%.", "The r²SCAN gap changes by −30 meV when squeezed and by +28 meV when stretched, so dE/d ln V is 1.43 eV and dE/dP is −24.4 meV per GPa.", "The gap stays direct, so the least direct gap has nearly the same slope.", "The remaining notes are on the crystal's structure and ground state.", "The crystal lies 23 meV per atom above another structure of this formula, one built by analogy with a form of Ca₃InP₃, in space group Pnma."]}, "run_times": {"this_property": ["r²SCAN relaxation in a fixed cell, 6 runs (28 atoms, 72 k-points): from 17 s (1 step) to 44 s (4 steps) on 16 vCPUs (Intel Xeon), summing to 3.3 min.", "r²SCAN single point with band energies, 3 runs (28 atoms, 16 k-points, bands at 46 k-points): 23 to 34 s each on 16 vCPUs (Intel Xeon), summing to 81 s.", "Together these used 74 vCPU-minutes."]}}